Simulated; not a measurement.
{"formula": "Mn6Rh5Au", "space_group": "Immm", "property": "relaxed structure and formation energy", "method": {"name": "r²SCAN", "program": "dft", "known_error": "On magnetic metals in our tests, it missed measured formation enthalpies by 0.08 eV per atom and volumes by 2% on average. Its competing phases and elements may have used any of our builds. Put on one zero, their energies agreed within 0.13 meV per atom in nine of ten, but about one magnetic run in fifty ended in another state."}, "notes": ["A learned potential took the relaxation's first steps, and DFT finished it. No distortion of lower symmetry was looked for, except any that an order of spins or orbitals brings, so the crystal may be unstable against one.", "The values with spin–orbit coupling rest on a further run, with no atom moved and the spins started along c. All the others leave it out.", "The hull is built from a list of measured and predicted phases of these elements, in the same method. Most of those were relaxed by a learned potential and then loosely by DFT, which in a few left the potential's cell as it was.", "In our tests the cohesive energies of 22 transition metals missed by 0.4 eV per atom on average, and a compound carries its elements' errors in proportion.", "The states at the Fermi level are averaged over about 0.1 eV.", "A label such as Mn1 counts that element's sites, in the structure's order.", "The formation energy is relative to antiferromagnetic δ-Mn (lower in r²SCAN than its usual form), fcc Rh and fcc Au.", "Our list of phases has no other structure of this formula, so none was compared.", "A non-collinear magnetic order, of which none was calculated, may be lower.", "r²SCAN can give a metal moments that are too large, or that the real one lacks, and can choose the wrong order.", "r²SCAN's large moments on Mn made several metals' volumes over 5% too large in our tests."], "caution": "Some of these results are doubtful; see the notes after them.", "structure": {"cell": {"a": 4.356, "b": 6.072, "c": 13.069}, "sites": [["Mn", "4g", 0, 0.2418, 0], ["Mn", "8l", 0, 0.2543, 0.3299], ["Rh", "2b", 0, 0.5, 0.5], ["Rh", "4i", 0, 0, 0.1664], ["Rh", "4j", 0.5, 0, 0.3346], ["Au", "2c", 0.5, 0.5, 0]], "relaxed_in": "r²SCAN", "before_relaxation": {"source": "a calculated one from the Alexandria database", "space_group": "Immm", "cell": {"a": 4.336, "b": 6.186, "c": 12.984}, "sites": [["Mn", "4g", 0, 0.2394, 0], ["Mn", "8l", 0, 0.2553, 0.3302], ["Rh", "2b", 0, 0.5, 0.5], ["Rh", "4i", 0, 0, 0.1672], ["Rh", "4j", 0.5, 0, 0.3354], ["Au", "2c", 0.5, 0.5, 0]]}}, "values": {"formation_energy_eV_per_atom": -0.417, "energy_above_hull_meV_per_atom": 8, "cohesive_energy_eV_per_atom": 4.58, "band_gap_eV": 0.0, "states_at_fermi_level_per_eV_per_atom": 0.46, "unenhanced_sommerfeld_coefficient_mJ_per_K2_per_mol_of_atoms": 1.09, "density_g_per_cm3": 10.0, "volume_Å3_per_atom": 14.4, "magnetic_order": "antiferromagnetic", "kind_of_order_is_decided_in_this_method": true, "net_moment_μB_per_formula_unit": 0.0, "formation_energy_with_spin_orbit_eV_per_atom": -0.42, "band_gap_with_spin_orbit_eV": 0.0, "states_at_fermi_level_with_spin_orbit_per_eV_per_atom": 0.47, "dimensions_of_bonding": 3, "is_polar": false, "nearest_neighbours_Å": {"Mn–Rh": 2.62, "Mn–Au": 2.68}, "neighbours": {"Mn1": "6 Rh (2 at 2.62, 2 at 2.63 and 2 at 2.67 Å), 2 Au at 2.68 Å and 6 Mn (1 at 2.94, 4 at 3.11 and 1 at 3.14 Å)", "Mn2": "7 Rh at 2.62 to 2.68 Å, 1 Au at 2.71 Å and 6 Mn at 2.98 to 3.11 Å", "Rh1": "8 Mn (4 at 2.63 and 4 at 2.68 Å), 2 Au at 3.04 Å and 4 Rh at 3.08 Å", "Rh2": "8 Mn (2 at 2.62 and 6 at 2.64 Å) and 6 Rh (2 at 3.04, 2 at 3.08 and 2 at 3.09 Å)", "Rh3": "8 Mn (2 at 2.62 and 6 at 2.67 Å), 4 Rh (2 at 3.04 and 2 at 3.09 Å) and 2 Au at 3.07 Å", "Au": "8 Mn (4 at 2.68 and 4 at 2.71 Å) and 6 Rh (2 at 3.04 and 4 at 3.07 Å)"}, "lowest_mixture_of_other_formulas": [{"formula": "MnRh", "space_group": "Pm-3m", "share_of_atoms": 0.667, "formation_energy_eV_per_atom": -0.42, "structure_is_from": "the Materials Project"}, {"formula": "Mn2RhAu", "space_group": "I4/mmm", "share_of_atoms": 0.333, "formation_energy_eV_per_atom": -0.437, "structure_is_from": "our own calculations"}], "energy_above_that_mixture_meV_per_atom": 8}, "notes_on_the_results": {"notes": ["In its magnetic order, a distortion shifts atoms by up to 0.02 Å, which is averaged out in the structure that is given."]}, "run_times": {"relaxation_and_ground_state": ["The learned potential PET-OMat, first guess at the structure, which DFT may not use (12 atoms): 10 s on 4 vCPUs (Intel Xeon).", "r²SCAN single point, 9 runs (12 atoms, spin-polarised): from 15 s (48 k-points) to 71 s (243 k-points, light settings) on 4 vCPUs (Intel Xeon), summing to 7.1 min.", "r²SCAN single point, 30 runs (spin-polarised): from 8 s (12 atoms, 243 k-points, light settings) to 1.9 min (24 atoms, 288 k-points) on 16 vCPUs, summing to 14 min.", "r²SCAN relaxation, 6 runs (spin-polarised): from 15 s (12 atoms, 240 k-points, 5 steps) to 51 s (24 atoms, 135 k-points, 6 steps) on 16 vCPUs, summing to 2.7 min.", "r²SCAN single point with band energies (24 atoms, 288 k-points, bands at 218 k-points, spin-polarised): 1.8 min on 16 vCPUs (Intel Xeon).", "r²SCAN single point with density of states (24 atoms, 54 k-points, 432-point k-mesh for the density of states, spin-polarised): 40 s on 16 vCPUs (Intel Xeon).", "r²SCAN+SOC single point with density of states (24 atoms, 54 k-points, 432-point k-mesh for the density of states): 2.7 min on 16 vCPUs (Intel Xeon).", "Together these used 6.4 vCPU-hours."]}}